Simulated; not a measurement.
{"reaction": "SnI4 + H2O → SnI3(OH) + HI", "what": "Exchange of I in tin tetraiodide with H2O, in the gas", "ligands": {"OH": "hydroxo"}, "about": "Each species is calculated as one uncharged molecule in vacuum, in its lowest form found, whatever its form in a real solid, liquid or vapour. Molecules are chosen to fill series, and some have never been made.", "series": ["Exchange of I in MI4 with H2O, in the gas", "Exchange of X in SnX4 with H2O, in the gas", "Exchange of I in SnI4 with a co-reactant, in the gas"], "method": {"program": "The DFT code, in Gaussian basis sets, with all electrons and scalar relativity (X2C).", "structures": "Shapes, conformers and spins were searched with the learned potential OrbMol-v2. The lowest few of each spin were then relaxed in PBE0-D3(BJ), which also gave the harmonic vibrations. That used x2c-TZVPPall on C and H, and the energies' basis on other atoms.", "energies": "Single points on those structures, each with a search for lower electronic states, in x2c-TZVPPall (quadruple zeta from K on) with added diffuse functions, and with no counterpoise correction. Open shells are unrestricted, and so is a singlet where that lowers it. Each species has the spin that is lowest in ωB97M-V, which is the main method. ωB97M(2) is a double hybrid.", "CCSD(T)": "On restricted Hartree–Fock orbitals, in x2c-TZVPPall, plus MP2's change on going to x2c-QZVPPall with added diffuse functions. Hf to Hg instead have cc-pwCVTZ-PP and cc-pwCVQZ-PP, with core potentials. The valence is correlated, with any shells just under it, and the rest is frozen. It isn't extrapolated to a complete basis.", "thermal_terms": "An ideal gas at 1 bar, of rigid rotors with PBE0-D3(BJ)'s unscaled harmonic vibrations. The entropy of modes under about 100 cm⁻¹ is damped by Grimme's formula. Only one conformer counts, so entropies and free energies of floppy molecules are rough. All the methods share these terms, and the spin–orbit shift.", "charges_and_bond_orders": "Intrinsic charges and spin populations come from the DFT code's own form of intrinsic atomic orbitals, and bond orders are Wiberg–Mayer indices in similar orbitals.", "spin_orbit_coupling": "Its shift is that of self-consistent two-component PBE0, in a triple-zeta basis with spin–orbit core potentials on heavy atoms. A light degenerate radical has its first-order lowering instead, and a free F, Cl or Br atom has its hydride's shift plus that lowering (an atom's from the DFT code's built-in PBE atom)."}, "check_against_measurements": "This reaction counts as unchecked, as the check had too few cases like it. On 30 measured exchange enthalpies (nearly all the mean, per ligand, of replacing all of a centre's halides, methyls or hydrides with HF or water), ωB97M-V is off by a mean of 5 kJ/mol (11%), and passes the marks that were set beforehand.", "check_of_the_search": "Of 139 random reactions that were searched again, with 2.5 times the effort and other random starts, 0 of 263 species and 2 of 32 saddles came out over 4 kJ/mol lower. The largest fall in a barrier was 41 kJ/mol (13%). The reaction enthalpies moved by a mean of 0.1 kJ/mol (0.04%). That leaves out 1 whose repeat hadn't ended.", "products_less_reactants": {"enthalpy_at_298_K_kJ_per_mol": {"ωB97M-V": 82.0, "PBE0-D3(BJ)": 92.3, "r²SCAN-D4": 78.5, "ωB97M(2)": 84.3, "CCSD(T)": 84.5}, "agreement": "The 5 values agree on its sign. They span 14 kJ/mol, or 17% of ωB97M-V's.", "its_parts_kJ_per_mol": {"ωB97M-V electronic energy": 90.2, "spin–orbit shift": 2.9, "PBE0-D3(BJ) zero-point energy": -10.2, "heating to 298 K": -0.9}, "PBE0-D3(BJ)_entropy_at_298_K_J_per_mol_K": 33, "ωB97M-V_Gibbs_energy_at_1_bar_kJ_per_mol": {"298 K": 72, "500 K": 64, "700 K": 56}, "D3(BJ)_dispersion's_part_of_PBE0's_value_kJ_per_mol": 6.3}, "barrier": {"path": "One step, in the reactant's spin, in which one molecule of the co-reactant binds to the centre, and passes a hydrogen to the leaving ligand's donor atom. No other mechanism was searched, and one may be faster. Any complex of the two reactants isn't calculated here. Where a Lewis acid meets a base such as NH3 or H2O, the barrier from their complex can be higher by 100 kJ/mol or more.", "search": "It's the lowest found in 16 tries with the learned potential OrbMol-v2, refined in PBE0-D3(BJ). It was followed downhill to both sides in PBE0-D3(BJ) too.", "check_against_measurements": "This kind of step is unchecked, as the check had no such case. A check on 9 measured activation energies (of β-hydride elimination from alkyls of B, Al and Ga, and of the decay of SiH4, Si2H6 and GeH4) missed its marks, as only 5 gave a saddle in PBE0. With ωB97M-V added for such saddles, 9 of the same cases give one, and ωB97M-V is off by a mean of 10 kJ/mol (6.3%), and most on Si2H6, whose saddle lies under its products. Its changes between like molecules are 83% off, and too few are clear for a verdict.", "from_the_separate_reactants_to_the_saddle_without_tunnelling": {"enthalpy_at_298_K_kJ_per_mol": {"ωB97M-V": 88.0, "PBE0-D3(BJ)": 84.5, "r²SCAN-D4": 73.5, "ωB97M(2)": 90.7, "CCSD(T)": 92.1}, "agreement": "The 5 values agree on its sign. They span 19 kJ/mol, or 21% of ωB97M-V's.", "its_parts_kJ_per_mol": {"ωB97M-V electronic energy": 98.9, "spin–orbit shift": 1.9, "PBE0-D3(BJ) zero-point energy": -8.1, "heating to 298 K": -4.7}, "PBE0-D3(BJ)_entropy_at_298_K_J_per_mol_K": -126, "ωB97M-V_Gibbs_energy_at_1_bar_kJ_per_mol": {"298 K": 126, "500 K": 152, "700 K": 178}, "D3(BJ)_dispersion's_part_of_PBE0's_value_kJ_per_mol": -7.7}, "saddle_in_PBE0-D3(BJ)": {"imaginary_wavenumber_cm⁻¹": 414, "breaking": [{"bond": "O–H", "length_Å": 1.223, "order": 0.38}, {"bond": "Sn–I", "length_Å": 3.885, "order": 0.07}], "forming": [{"bond": "I–H", "length_Å": 1.872, "order": 0.55}, {"bond": "Sn–O", "length_Å": 2.045, "order": 0.53}], "moving_hydrogen's_intrinsic_charge_e": 0.22, "centre's_intrinsic_charge_e": 0.89, "atoms_Å": "Sn 0.000 0.000 0.000; I -2.275 -1.277 -0.330; I 1.964 -1.037 -1.468; I -2.347 2.947 0.952; I 0.838 0.394 2.471; O -0.230 1.794 -0.955; H -1.059 2.404 -0.294; H 0.576 2.315 -1.055"}}, "rates": {"method": "Transition-state theory for this one path, with no tunnelling or recrossing, for a free precursor molecule in 100 Pa of the co-reactant. It's capped where the step or its reverse would outrun the collisions of hard spheres 5 Å across. Where the two bind by over about 90 kJ/mol, most of the precursor can be held as their complex, and reacts more slowly than this. It's the forward rate alone, in the high-pressure limit, so a small molecule at a reactor's pressure can be far slower, and a surface far faster. The rates aren't checked against measurements, and an error of 10 kJ/mol changes one 8-fold at 300 °C. The methods share their entropies, whose error can be tenfold too, and isn't in the spread.", "200 °C": {"log10_of_the_rate_per_s": {"ωB97M-V": -6.4, "PBE0-D3(BJ)": -6.0, "r²SCAN-D4": -4.8, "ωB97M(2)": -6.7, "CCSD(T)": -6.9}, "spread_across_methods_in_powers_of_ten": 2.1, "in_ωB97M-V": {"set_by": "the saddle", "ΔH_kJ_per_mol": 89, "log10_of_the_prefactor_of_exp(−ΔH/RT)_per_s": 3.4}}, "300 °C": {"log10_of_the_rate_per_s": {"ωB97M-V": -4.7, "PBE0-D3(BJ)": -4.3, "r²SCAN-D4": -3.3, "ωB97M(2)": -4.9, "CCSD(T)": -5.0}, "spread_across_methods_in_powers_of_ten": 1.7, "in_ωB97M-V": {"set_by": "the saddle", "ΔH_kJ_per_mol": 89, "log10_of_the_prefactor_of_exp(−ΔH/RT)_per_s": 3.5}}, "400 °C": {"log10_of_the_rate_per_s": {"ωB97M-V": -3.4, "PBE0-D3(BJ)": -3.2, "r²SCAN-D4": -2.3, "ωB97M(2)": -3.6, "CCSD(T)": -3.7}, "spread_across_methods_in_powers_of_ten": 1.4, "in_ωB97M-V": {"set_by": "the saddle", "ΔH_kJ_per_mol": 91, "log10_of_the_prefactor_of_exp(−ΔH/RT)_per_s": 3.6}}}, "species": [{"species": "SnI4", "name": "tin tetraiodide", "formula": "I4Sn", "spin": "singlet", "starts_relaxed": {"by the learned potential": 16, "by DFT, until clearly higher": 3}, "in_PBE0-D3(BJ)": {"bonds_to_the_centre": [{"ligand": "I", "count": 4, "distances_Å": {"Sn–I": 2.666}, "bond_order": 0.92, "relaxed_force_constant_N_per_m": 157, "ligand's_intrinsic_charge_e": -0.16}], "angles_degrees": {"I–Sn–I": [109]}, "centre's_charge_e": {"intrinsic": 0.63, "Bader": 1.32}, "dipole_moment_D": 0.01, "highest_filled_level_eV": -7.94, "orbital_gap_eV": 4.33, "zero_point_energy_kJ_per_mol": 6.5, "entropy_at_298_K_J_per_mol_K": 424, "strongest_harmonic_infrared_bands_[cm⁻¹,km/mol]": [[222, 94]], "atoms_Å": "Sn 0.000 0.000 0.000; I -1.804 -1.247 -1.515; I 2.369 -0.040 -1.224; I -0.758 2.528 0.386; I 0.193 -1.238 2.354"}}, {"species": "H2O", "name": "water", "formula": "H2O", "smiles": "O", "spin": "singlet"}, {"species": "SnI3(OH)", "name": "hydroxotriiodotin", "formula": "HI3OSn", "spin": "singlet", "starts_relaxed": {"by the learned potential": 24, "by DFT, until clearly higher": 4}, "in_PBE0-D3(BJ)": {"bonds_to_the_centre": [{"ligand": "I", "count": 2, "distances_Å": {"Sn–I": 2.668}, "bond_order": 0.91, "relaxed_force_constant_N_per_m": 155, "ligand's_intrinsic_charge_e": -0.18}, {"ligand": "I", "count": 1, "distances_Å": {"Sn–I": 2.649}, "bond_order": 0.95, "relaxed_force_constant_N_per_m": 166, "ligand's_intrinsic_charge_e": -0.15}, {"ligand": "OH", "count": 1, "distances_Å": {"Sn–O": 1.95}, "bond_order": 0.74, "relaxed_force_constant_N_per_m": 335, "ligand's_intrinsic_charge_e": -0.45}], "angles_degrees": {"I–Sn–I": [110, 112], "I–Sn–O": [105, 109]}, "centre's_charge_e": {"intrinsic": 0.96, "Bader": 1.63}, "dipole_moment_D": 0.92, "highest_filled_level_eV": -7.94, "orbital_gap_eV": 4.7, "zero_point_energy_kJ_per_mol": 39.0, "entropy_at_298_K_J_per_mol_K": 440, "strongest_harmonic_infrared_bands_[cm⁻¹,km/mol]": [[144, 34], [228, 98], [632, 79], [872, 88], [3882, 89]], "atoms_Å": "Sn 0.000 0.000 0.000; I 1.217 -1.108 2.099; I 0.718 -1.131 -2.285; I 0.450 2.629 -0.008; O -1.917 -0.331 0.128; H -2.291 -0.037 0.963"}}, {"species": "HI", "name": "hydrogen iodide", "formula": "HI", "smiles": "I", "spin": "singlet"}], "run_times": ["search over shapes, conformers and spins, with the learned potential OrbMol-v2, 4 runs (2 to 6 atoms): 10 to 20 s each on 4 vCPUs (AMD EPYC).", "PBE0-D3(BJ) relaxations and vibrations, in the DFT code, 2 runs (5 to 6 atoms): 658 s each on 8 vCPUs (AMD EPYC).", "single points in four functionals, with PBE0's charges and bond orders, in the DFT code, 3 runs (5 to 8 atoms): 134 to 182 s each on 8 vCPUs (AMD EPYC).", "PBE0-D3(BJ) relaxations and vibrations, in the DFT code, 2 runs (2 to 3 atoms): 7 to 9 s each on 4 vCPUs (AMD EPYC).", "single points in four functionals, with PBE0's charges and bond orders, in the DFT code, 2 runs (2 to 3 atoms): 8 to 13 s each on 4 vCPUs (AMD EPYC).", "PBE0 single points without and with spin–orbit coupling, in the DFT code, 4 runs (2 to 6 atoms): 3 to 23 s each on 4 vCPUs (AMD EPYC).", "CCSD(T) in a triple-zeta basis, and MP2 in a quadruple-zeta one, in the DFT code, 2 runs (5 to 6 atoms): 82 to 102 s each on 16 vCPUs (AMD EPYC).", "CCSD(T) in a triple-zeta basis, and MP2 in a quadruple-zeta one, in the DFT code, 2 runs (2 to 3 atoms): 3 s each on 4 vCPUs (AMD EPYC).", "search for the saddle point, with the learned potential OrbMol-v2 (8 atoms): 83 s on 4 vCPUs (AMD EPYC).", "PBE0-D3(BJ) saddle search and vibrations, in the DFT code (8 atoms): 1,368 s on 8 vCPUs (AMD EPYC).", "PBE0 single points without and with spin–orbit coupling, in the DFT code (8 atoms): 26 s on 8 vCPUs (AMD EPYC).", "CCSD(T) in a triple-zeta basis, and MP2 in a quadruple-zeta one, in the DFT code (8 atoms): 104 s on 32 vCPUs (AMD EPYC)."]}